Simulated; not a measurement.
{"formula": "LaPd2In", "space_group": "P6_3/mmc", "property": "electric field gradients and quadrupole couplings", "method": {"name": "r²SCAN", "program": "dft", "known_error": "In our tests on 74 crystals, 83 quadrupole couplings of various elements lay typically 10% from the measured ones, and within 25% four times in five, though small ones can be far off."}, "notes": ["The gradients are for atoms at rest. Vzz is the tensor's principal value of largest size. A coupling is the size of eQVzz/h, for the isotope's tabulated quadrupole moment Q (Stone, IAEA, INDC(NDS)-0833, 2021).", "Spin–orbit coupling is left out, which can move the gradients at and beside In. In our tests it moved some heavy elements' by next to nothing, and Bi's in Bi₂Se₃ by over half."], "caution": "Some of these results are doubtful; see the notes after them.", "structure": {"cell": {"a": 4.661, "c": 9.4}, "sites": [["La", "2c", "1/3", "2/3", 0.25], ["Pd", "4f", "1/3", "2/3", 0.5761], ["In", "2a", 0, 0, 0]], "relaxed_in": "r²SCAN", "starting_structure": "a measured one from the Crystallography Open Database"}, "values": {"sites": {"La": {"Vzz_1e21_V_per_m2": -7.74, "asymmetry": 0.0, "isotope": "139La", "quadrupole_coupling_size_MHz": 38.6, "highest_NQR_line_MHz": 8.27}, "Pd": {"Vzz_1e21_V_per_m2": null}, "In": {"Vzz_1e21_V_per_m2": 18.5, "asymmetry": 0.0, "Vzz_axis": "along c", "isotope": "115In", "quadrupole_coupling_size_MHz": 344, "highest_NQR_line_MHz": 57.4}}}, "ground_state": {"method": "r²SCAN", "program": "dft", "energy_above_hull_meV_per_atom": 0, "magnetic_order": "none"}, "notes_on_the_results": {"notes": ["In 10²¹ V/m², Vzz comes out as +4.62 (asymmetry 0.00) at Pd. That isn't given as a value, since it's what is left of large parts that cancel, on which our codes have disagreed.", "By Löwdin's projections, In's p orbital along the axis of Vzz holds 0.60 electrons, and the two across it 0.80 each on average. These counts move charge from anions to cations, so they compare only between sites with like neighbours, and to about 0.03 electron. So small an imbalance says little about the gradient.", "At La, a coarser mesh of k-points may change the gradient by up to a quarter, or by 0.04 × 10²¹ V/m² where it is small."]}, "run_times": {"this_property": ["r²SCAN single point with electric field gradients (8 atoms, 2,700 k-points): 17 s on 16 vCPUs (Intel Xeon).", "r²SCAN single point with electric field gradients (8 atoms, 1,372 k-points): 11 s on 4 vCPUs (AMD EPYC).", "r²SCAN single point (8 atoms, 726 k-points): 11 s on 4 vCPUs (AMD EPYC).", "Together these used 6.0 vCPU-minutes."]}}